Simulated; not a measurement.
{"formula": "C4H9Br2NO2Pb2", "space_group": "P-1", "property": "refractive index and optical absorption", "method": {"name": "r²SCAN with spin–orbit coupling, by independent particles, with the shift that would give HSE06's gap without the coupling, and without excitons, local fields or phonons", "program": "dft", "known_error": "In our tests it missed 15 measured gaps of compounds of Tl, Pb or Bi by 0.4 eV on average, mostly too low, and eight refractive indices were 4% too high."}, "notes": ["Each transition is smeared by 0.1 eV, which limits how well an onset is placed.", "Local fields, which are strong in a molecule or a molecular ion, would lower the index most along its bonds, and can halve the birefringence, though they hardly changed a carbonate's.", "In our tests on five halides of Tl or Pb, HSE06's gap with the coupling was 0.4 to 1.0 eV narrower than the measured one.", "The remaining notes are on the crystal's structure and ground state.", "The gap in r²SCAN+rVV10 is typically 20 to 30% too narrow, by our tests.", "With spin–orbit coupling a gap in r²SCAN+rVV10 is usually too narrow, so it needn't be nearer the real one than the gap without."], "caution": "The crystal's structure or ground state is in some doubt; see the notes after the results.", "structure": {"cell": {"a": 9.224, "b": 9.307, "c": 12.993, "alpha": 87.01, "beta": 69.67, "gamma": 81.32}, "sites": [["N", "2i", 0.2133, 0.1693, 0.3948], ["N", "2i", 0.2674, 0.7185, 0.0444], ["H", "2i", 0.0074, 0.6108, 0.0222], ["H", "2i", 0.0365, 0.1092, 0.3496], ["H", "2i", 0.0498, 0.6627, 0.7186], ["H", "2i", 0.0579, 0.444, 0.8393], ["H", "2i", 0.1095, 0.4169, 0.2863], ["H", "2i", 0.0954, 0.7423, 0.8991], ["H", "2i", 0.1706, 0.6133, 0.1905], ["H", "2i", 0.1948, 0.1617, 0.2374], ["H", "2i", 0.2161, 0.0659, 0.4242], ["H", "2i", 0.2302, 0.4974, 0.074], ["H", "2i", 0.2534, 0.7923, 0.7878], ["H", "2i", 0.3407, 0.5939, 0.8979], ["H", "2i", 0.3444, 0.3988, 0.2567], ["H", "2i", 0.3632, 0.7167, 0.0668], ["H", "2i", 0.4317, 0.1407, 0.266], ["H", "2i", 0.4287, 0.7523, 0.8919], ["H", "2i", 0.4368, 0.1566, 0.4004], ["H", "2i", 0.5043, 0.3773, 0.303], ["Pb", "2i", 0.0939, 0.3299, 0.5565], ["Pb", "2i", 0.1001, 0.9551, 0.1089], ["Pb", "2i", 0.3153, 0.1249, 0.8059], ["Pb", "2i", 0.3203, 0.6517, 0.4885], ["C", "2i", 0.0091, 0.633, 0.1038], ["C", "2i", 0.0302, 0.3385, 0.3274], ["C", "2i", 0.12, 0.1869, 0.3226], ["C", "2i", 0.1746, 0.6065, 0.1058], ["C", "2i", 0.2015, 0.7939, 0.8778], ["C", "2i", 0.3184, 0.7078, 0.9242], ["C", "2i", 0.3747, 0.1988, 0.3446], ["C", "2i", 0.3821, 0.3604, 0.3262], ["O", "2i", 0.0543, 0.616, 0.5628], ["O", "2i", 0.0589, 0.2224, 0.8649], ["O", "2i", 0.1607, 0.9399, 0.9164], ["O", "2i", 0.2885, 0.4386, 0.4221], ["Br", "2i", 0.2369, 0.992, 0.6213], ["Br", "2i", 0.2615, 0.8121, 0.3085], ["Br", "2i", 0.3398, 0.2155, 0.009], ["Br", "2i", 0.3368, 0.4176, 0.6786]], "relaxed_in": "r²SCAN+rVV10", "starting_structure": "a measured one from the Crystallography Open Database"}, "values": {"refractive_index_at_long_wavelengths": 1.95, "electronic_permittivity": 3.81, "refractive_index_at_589_nm": 2.03, "refractive_index_at_589_nm_by_polarisation": {"nearly perpendicular to the bc plane": 1.96, "at 16° from b": 2.03, "at 18° from c": 2.09}, "birefringence_at_long_wavelengths": 0.097, "birefringence_at_589_nm": 0.123, "abbe_number": 17, "onset_of_direct_absorption_at_1_per_μm_eV": 3.71, "onset_above_band_gap_eV": 0.1, "onset_of_direct_absorption_at_10_per_μm_eV": 3.87, "direct_absorption_at_589_nm_per_μm": 0, "efficiency_of_an_ideal_solar_cell_0.5_μm_thick_by_direct_absorption_percent": 0.5}, "ground_state": {"method": "r²SCAN+rVV10", "program": "dft", "energy_above_hull_meV_per_atom": 130, "magnetic_order": "none"}, "notes_on_the_results": {"notes": ["Every transition is moved up by 0.54 eV, which without the coupling would make the least direct gap 4.12 eV, as in HSE06. The coupling narrows r²SCAN's least direct gap by 0.44 eV, to 3.14 eV, which the shift makes 3.68 eV. It narrows r²SCAN's band gap by 0.41 eV, and the same change turns the 4.02 eV in HSE06 into 3.60 eV.", "Some polarisation reaches 1 per μm at 3.68 eV, and at 3.77 eV all of them do, a spread of 0.09 eV. The first polarisation lies at 32° from b and the last at 34° from a, 89° apart.", "Up to 11 eV, the mean ε₂, smoothed by 0.1 eV, has a peak of 3.8 at 6.3 eV.", "Without the coupling, by the same functional and shift, absorption would reach 1 per μm at 4.20 eV, which is 0.18 eV above its band gap of 4.02 eV; the spread between polarisations would be 0.21 eV; the index at 589 nm would be 1.98; the Abbe number would be 21.2; a film's efficiency would be 0.0%.", "The remaining notes are on the crystal's structure and ground state.", "The ground state's band edges weren't searched for again with spin–orbit coupling, so its gap with that may be too wide."]}, "run_times": {"this_property": ["r²SCAN single point, 2 runs (80 atoms): 14 s (12 k-points) and 32 s (48 k-points) on 16 vCPUs (AMD EPYC).", "r²SCAN single point with band energies, 3 runs (80 atoms, 12 k-points): from 35 s (bands at 30 k-points) to 52 s (bands at 82 k-points) on 16 vCPUs (AMD EPYC), summing to 2.0 min.", "HSE06 single point with band energies (80 atoms, 6 k-points, bands at 7 k-points): 49 s on 32 vCPUs (AMD EPYC).", "r²SCAN+SOC single point with band energies (80 atoms, 12 k-points, with a search for the band edges over many further k-points): 57 s on 16 vCPUs (AMD EPYC).", "r²SCAN+SOC single point with independent-particle optics (80 atoms, 12 k-points, 96-point k-mesh for the optics, 788 bands): 17 min on 16 vCPUs (AMD EPYC).", "r²SCAN single point with independent-particle optics, 2 runs (80 atoms, 394 bands): 93 s (18 k-points, k·p interpolation between the k-points) and 2.4 min (12 k-points, 96-point k-mesh for the optics) on 16 vCPUs (AMD EPYC).", "Together these used 7.2 vCPU-hours."]}}